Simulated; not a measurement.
{"formula": "ScHfZrAl", "space_group": "Pmmm", "property": "plasma frequency and Fermi velocity", "method": {"name": "r²SCAN", "program": "The DFT code and BoltzTraP2 26.3.1", "known_error": "In our tests on 28 metals, its plasma frequencies missed the measured ones by 13% in the median and were mostly too high, most of all in the magnets Fe and FeSn, at 1.7 and 2.6 times the measured."}, "notes": ["BoltzTraP2 interpolated the bands from 2662 irreducible k-points. The sums over the Fermi surface are at 300 K, without spin–orbit coupling. The plasma frequency is Drude's, unscreened. All electrons are taken to have one mean free path λ, which isn't calculated. Correlations that make electrons heavier are left out."], "structure": {"cell": {"a": 4.365, "b": 4.338, "c": 4.37}, "sites": [["Sc", "1a", 0, 0, 0], ["Hf", "1d", 0.5, 0, 0.5], ["Zr", "1f", 0.5, 0.5, 0], ["Al", "1g", 0, 0.5, 0.5]], "relaxed_in": "r²SCAN", "starting_structure": "a calculated one from the Alexandria database"}, "values": {"plasma_frequency_eV": 3.29, "rms_fermi_velocity_1e5_m_per_s": 3.16, "resistivity_times_mean_free_path_1e-16_ohm_m2": 16.0, "lowest_plasma_frequency_eV": 3.15, "highest_plasma_frequency_eV": 3.46, "resistivity_times_mean_free_path_along_best_axis_1e-16_ohm_m2": 15.5, "resistivity_times_mean_free_path_along_worst_axis_1e-16_ohm_m2": 16.8}, "ground_state": {"method": "r²SCAN", "program": "dft", "energy_above_hull_meV_per_atom": 63, "magnetic_order": "none"}, "notes_on_the_results": {"notes": ["The plasma frequency is 3.46 eV along a, 3.25 along b and 3.15 along c, with a root mean square of 3.29. On their own k-mesh, these sums have 0.86 states per eV and atom at the Fermi level.", "The resistivity times λ is 15.5 × 10⁻¹⁶ Ω m² along b, 15.6 along a and 16.8 along c, with a harmonic mean of 16.0."]}, "run_times": {"this_property": ["r²SCAN single point with band energies, 5 runs (4 atoms, 588 k-points): from 11 s (bands at 164 k-points) to 29 s (bands at 320 k-points) on 4 vCPUs, summing to 86 s.", "r²SCAN single point with band energies, 2 runs (4 atoms, 588 k-points): 8 s (bands at 1,024 k-points) and 15 s (bands at 2,662 k-points) on 16 vCPUs (AMD EPYC).", "BoltzTraP2, band interpolation and Boltzmann transport, 4 runs (4 atoms, 4 bands): from 3 s (164 irreducible k-points) to 47 s (2,662 irreducible k-points) on 4 vCPUs (AMD EPYC), summing to 60 s.", "Together these used 16 vCPU-minutes."]}}